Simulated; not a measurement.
{"formula": "V3GeN", "space_group": "Cmcm", "property": "optical response and colour of a metal", "method": {"name": "r²SCAN", "program": "dft", "known_error": "In our tests on 21 metals, its reflectance near 633 nm missed the measured one by 4 percentage points in the median, but by 19 to 28 in copper, TiN and AuAl₂, and in an earlier test by 38 in VN."}, "notes": ["The spectrum is that of independent particles, without local fields or spin–orbit coupling. The free electrons' damping isn't calculated, but taken as 0.1 eV. The transitions between bands are smeared by 0.1 eV, and their lifetimes, which would smooth peaks and dips, are left out.", "A reflectance is a flat surface's at normal incidence, and the colour is that of its mirror reflection in daylight. They and ε are means over polarisations. The film is free-standing and has that mean ε, and the sunlight is AM1.5G. The sphere is far smaller than the wavelength, and a value for a range is a mean over photon energy.", "The lowest plasmon is taken as the first energy at which ε₁ rises through zero with an ε₂ under 2, or under 5 if that zero is sharp. The strongest peak of energy loss can lie far higher. Over 8 eV ε₁ often grazes zero, so the plasmon can be many eV wide, and another zero could have counted. Its energy hasn't been tested against measurement."], "structure": {"cell": {"a": 3.031, "b": 10.037, "c": 7.709}, "sites": [["V", "4c", 0, 0.0358, 0.25], ["V", "8f", 0, 0.3734, 0.0459], ["Ge", "4c", 0, 0.742, 0.25], ["N", "4a", 0, 0, 0]], "relaxed_in": "r²SCAN", "starting_structure": "a calculated one from the Materials Project"}, "values": {"unscreened_plasma_energy_of_free_electrons_eV": 3.51, "least_unscreened_plasma_energy_over_polarisations_eV": 3.35, "polarisation_of_plasmon_and_onset": "none, as they are those of the mean ε", "lowest_plasmon_eV": 20.09, "interband_onset_eV": null, "reflectance_percent": {"450 nm": 51, "550 nm": 57, "633 nm": 62, "650 nm": 62}, "permittivity_at_633_nm": {"ε1": -5.2, "ε2": 26}, "interband_ε2": {"0.5 eV": 71, "0.75 eV": 50, "1 eV": 40, "1.25 eV": 37, "1.5 eV": 32, "2 eV": 24, "3 eV": 12, "5 eV": 12}, "plasmonic_quality_−ε1/ε2_at_633_nm": 0.2, "colour_CIELAB": {"L*": 81, "a*": 1, "b*": 7, "C*": 7}, "sunlight_absorbed_by_an_opaque_piece_percent": 40, "daylight_through_a_10_nm_film_percent": 22, "width_of_hyperbolic_range_eV": 0.0, "absorption_of_a_small_sphere_in_water_um2_per_um3": {"400 to 700 nm": 16, "700 to 1350 nm": 4.1}, "mean_interband_ε2_from_800_to_2500_nm": 43}, "ground_state": {"method": "r²SCAN", "program": "dft", "energy_above_hull_meV_per_atom": 15, "magnetic_order": "none"}, "notes_on_the_results": {"notes": ["The free electrons' plasma energy is 3.51 eV (3.5 along a, 3.4 along b and 3.7 along c). The mean ε₁ first rises through zero at 1.03 eV, but with an ε₂ of 41 that is too damped to count as a plasmon. The lowest zero that is sharp, or has little loss, is the plasmon at 20.09 eV.", "The mean ε₂ of the transitions between bands is already over 1 at 0.3 eV, the lowest energy that is looked at, so no onset is given. A clear window, in which it stays under 1 just above the plasmon, is looked for only where the plasmon lies under 5 eV.", "The absorption of a small sphere of it in water has no strong, clear peak between 0.5 and 5 eV, but rises to 40 μm² per μm³ by 5 eV. The sphere's plasmon needs ε₁ near −3.5 and a small ε₂.", "From 0.77 eV to 1.72 eV, ε₁ is negative for one polarisation and positive for another, and that is the widest of several such stretches. But to count as hyperbolic it has to be larger in size than ε₂ in both, and no such range is 0.05 eV wide. Within that stretch it comes nearest at 1.24 eV, where ε is −2.4 + 44i along a, −5.1 + 37i along b and 7.3 + 33i along c."]}, "run_times": {"this_property": ["r²SCAN single point with independent-particle optics (10 atoms, 576 k-points, 69 empty bands): 21 min on 4 vCPUs (AMD EPYC)."]}}